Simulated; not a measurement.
{"series": "CH2CHCHCO*, on the clean faces of conductors", "what_changes": "the face", "about": "These values are gathered from the members' own records, and the series may have further members that aren't given here. A pair of members is compared in the methods that have both. The methods disagree on it if two put it in opposite orders, each by more than any stated margin, and it's otherwise too close to tell if one is within that margin. Signs are counted likewise. A percentage is null where the mean size is within the margin. Agreement between methods doesn't show that they're right.", "quantities": [{"quantity": "the energy of CH2CHCHCO(g) → CH2CHCHCO*, in eV", "methods_and_checks": ["Plane-wave PAW DFT. rev-vdW-DF2 made the structures and vibrations, from starts that learned potentials proposed, and r²SCAN+rVV10, optB88-vdW and RPBE are single points on those structures. optB88-vdW is close kin to rev-vdW-DF2, so their agreement shows little, and RPBE has no dispersion, so it binds large fragments too weakly. A star marks what is adsorbed. Each fragment is alone in its cell on a clean face, where a film that grows is crowded and rough. Energies are electronic, with no zero-point energy unless they say so. Against 9 binding energies of H, O and small molecules on Ru, Rh and Ir, derived from measurements, the mean absolute error was 0.33 eV (29% of the mean size) in rev-vdW-DF2, 0.49 (43%) in r²SCAN+rVV10, 0.33 (29%) in optB88-vdW and 0.29 (25%) in RPBE. In rev-vdW-DF2, all of them were too strong. RPBE's error is mostly that of NH₃ and two alkanes, which it binds too weakly or not at all. In rev-vdW-DF2, 7 differences between them of over 0.2 eV (0.61 on average) were 25% off, and 100% had the right sign. So rev-vdW-DF2 missed our pass mark (0.2 eV and 25%, with differences under 50% off and 85% right in sign). Trends between faces are barely tested. No measured case had a halogen, a precursor or a large ligand, or was on Mo or a compound."], "members": [{"member": "Ir(211)", "rev-vdW-DF2": -3.54, "r²SCAN+rVV10": -3.93, "optB88-vdW": -3.43, "RPBE": -2.43}, {"member": "Rh(111)", "rev-vdW-DF2": -3.0, "r²SCAN+rVV10": -3.48, "optB88-vdW": -2.87, "RPBE": -1.44}, {"member": "Rh(211)", "rev-vdW-DF2": -3.17, "r²SCAN+rVV10": -3.66, "optB88-vdW": -3.05, "RPBE": -1.63}, {"member": "Ru(0001)", "rev-vdW-DF2": -3.33, "r²SCAN+rVV10": -3.75, "optB88-vdW": -3.17, "RPBE": -1.76}, {"member": "RuAl(110)", "rev-vdW-DF2": -2.82, "r²SCAN+rVV10": -3.21, "optB88-vdW": -2.66, "RPBE": -1.33}], "agreement": {"margin": 0.05, "all methods but RPBE": {"on_each_member's_sign": {"agree": 5, "disagree": 0}, "on_each_pair's_order": {"agree": 10, "disagree": 0}}, "all methods": {"on_each_member's_sign": {"agree": 5, "disagree": 0}, "on_each_pair's_order": {"agree": 10, "disagree": 0}}, "r²SCAN+rVV10 against rev-vdW-DF2": {"on_each_member's_sign": {"agree": 5, "disagree": 0}, "on_each_pair's_order": {"agree": 10, "disagree": 0}, "mean_difference": -0.434, "mean_absolute_difference_as_percent_of_the_mean_size": 13.7, "mean_absolute_difference_in_changes_between_members_as_percent_of_their_mean_size": 16.4}, "optB88-vdW against rev-vdW-DF2": {"on_each_member's_sign": {"agree": 5, "disagree": 0}, "on_each_pair's_order": {"agree": 10, "disagree": 0}, "mean_difference": 0.136, "mean_absolute_difference_as_percent_of_the_mean_size": 4.3, "mean_absolute_difference_in_changes_between_members_as_percent_of_their_mean_size": 7.9}, "RPBE against rev-vdW-DF2": {"on_each_member's_sign": {"agree": 5, "disagree": 0}, "on_each_pair's_order": {"agree": 10, "disagree": 0}, "mean_difference": 1.45, "mean_absolute_difference_as_percent_of_the_mean_size": 45.8, "mean_absolute_difference_in_changes_between_members_as_percent_of_their_mean_size": 55.9}}}]}